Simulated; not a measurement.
{"formula": "ZrCr2", "space_group": "Fd-3m", "property": "relaxed structure and ground state", "method": {"name": "vdW-DF2", "program": "VASP 6.6.1", "in_general": "The crystal is relaxed with density functional theory in VASP, a plane-wave PAW code, using vdW-DF2, a nonlocal van der Waals functional, with spin. DFT starts from a learned potential's guess (PET-MAD or PET-OMat) where that lies near the starting structure, and from the starting structure too where the guess goes far. A few collinear magnetic orders are tried wherever a moment survives, and the relaxation keeps the starting symmetry unless such an order lowers it. All this is at 0 K, for perfectly ordered crystals, without zero-point energy, spin–orbit coupling or a Hubbard U. VASP gives the energies, forces and stresses, and our own optimiser moves the atoms and the cell, with the stress corrected for the finite cutoff."}, "structure": {"origin_choice": 2, "cell": {"a": 7.254}, "sites": [["Zr", "8a", 0.125, 0.125, 0.125], ["Cr", "16d", 0.5, 0.5, 0.5]], "relaxed_in": "vdW-DF2", "starting_structure": "a measured one from the Crystallography Open Database", "before_relaxation": {"space_group": "Fd-3m", "origin_choice": 2, "cell": {"a": 7.215}, "sites": [["Zr", "8a", 0.125, 0.125, 0.125], ["Cr", "16d", 0.5, 0.5, 0.5]]}}, "values": {"volume_Å3_per_atom": 15.9, "density_g_per_cm3": 6.79, "formation_energy_eV_per_atom": -0.041, "band_gap_eV": 0.0, "magnetic_order": "none"}, "measured": ["Measured at an unlisted temperature: a = 7.215 Å (Doklady Akademii Nauk SSSR 161, 1378, 1965; COD 1524738). The relaxed volume is 1.6% larger."], "notes_on_the_results": {"notes": ["Relaxed ZrCr₂: space group Fd-3m, 6 atoms in the primitive cell, 15.90 Å³ per atom, 6.79 g/cm³", "Neighbours: Zr has 12 Cr at 3.01 Å and 4 Zr at 3.14 Å. Cr has 6 Cr at 2.56 Å and 6 Zr at 3.01 Å [icosahedron].", "Formation energy: −0.041 eV per atom, from hcp Zr (space group P6_3/mmc) and antiferromagnetic bcc Cr (space group Im-3m).", "Magnetism: no moments. No lower state came from starting with parallel or opposed spins.", "Band gap (vdW-DF2): none, so it is a metal. The density of states at the Fermi level, averaged over about 0.1 eV, is 0.66 per eV per atom."]}, "run_times": {"this_calculation": ["VASP, vdW-DF2 single point, 15 runs: from 29 s (6 atoms, 6×6×6 k-mesh, light settings) to 13 min (12 atoms, 108 k-points, spin-polarised, light settings) on 16 vCPUs, summing to 47 min.", "The learned potential PET-OMat, finite-difference Hessian to precondition DFT's relaxation, 4 runs (6 atoms): 7 to 8 s each on 4 vCPUs (Intel Xeon), summing to 29 s.", "VASP, vdW-DF2 relaxation, 4 runs (6 atoms): from 95 s (6×6×6 k-mesh, 3 steps) to 16 min (6×6×6 k-mesh, spin-polarised, 5 steps) on 16 vCPUs, summing to 34 min.", "VASP, vdW-DF2 single point with band energies (6 atoms, 8×8×8 k-mesh, bands at 51 k-points): 86 s on 16 vCPUs (Intel Xeon).", "Together these used 22 vCPU-hours."]}}